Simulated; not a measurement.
{"formula": "Ag3Cu2F7", "space_group": "I4/mmm", "property": "altermagnetism and spin splitting", "method": {"name": "r²SCAN+U (U = 3 eV on Cu)", "program": "dft", "known_error": "Its classing of a given order agreed with a second analysis for all 137 antiferromagnets in our tests, so it is as sure as the calculated order and structure."}, "notes": ["The remaining notes are on the crystal's structure and ground state.", "In our tests on five chlorides and bromides, the gap in r²SCAN with a U was up to 1.5 eV too narrow. We have tested no fluoride, whose gap may be several eV too narrow.", "r²SCAN+U can choose the wrong magnetic order, or give one to a crystal that really has none.", "Where Cu is beyond divalent, the gap and the moments can be false: r²SCAN with a U gave both to LaCuO₃, whose films are paramagnetic metals (Wang et al., arXiv:2504.07369, 2025)."], "structure": {"cell": {"a": 4.102, "c": 18.81}, "sites": [["Ag", "2a", 0, 0, 0], ["Ag", "4e", 0, 0, 0.1792], ["Cu", "4e", 0, 0, 0.3993], ["F", "2b", 0, 0, 0.5], ["F", "4e", 0, 0, 0.2998], ["F", "8g", 0, 0.5, 0.0959]], "relaxed_in": "r²SCAN+U (U = 3 eV on Cu)", "starting_structure": "a calculated one from the Alexandria database"}, "values": {"is_altermagnet": false, "largest_spin_moment_within_a_sphere_μB": 0.79}, "ground_state": {"method": "r²SCAN+U", "program": "dft", "energy_above_hull_meV_per_atom": 51, "magnetic_order": "antiferromagnetic"}, "notes_on_the_results": {"notes": ["In the calculated order, spins are opposed in all of the Cu–Cu pairs at 3.79 Å and in all at 4.10 Å. The real crystal's pattern can be another.", "It isn't an altermagnet, since a translation takes one spin's atoms to the other's, which makes the two spins' bands the same at every k-point. None of the orders that were searched is one."]}}